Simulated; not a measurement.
{"formula": "Sr2Ir2Ga2B", "space_group": "C2/m", "property": "Mössbauer parameters", "of": {"nucleus": "193Ir"}, "method": {"name": "r²SCAN", "program": "dft", "known_error": "These runs use's own PAW data, which differ from the ground state's."}, "notes": ["Spin–orbit coupling is left out, which can move the gradients at and beside Ir. In our tests it moved some heavy elements' by next to nothing, and Bi's in Bi₂Se₃ by over half."], "values": {"sites": {"Ir": {"isomer_shift_mm_per_s": 0.81, "quadrupole_splitting_mm_per_s": 1.44, "Vzz_1e21_V_per_m2": 9.1, "asymmetry": 0.38, "Vzz_axis": "at 29° to its shortest bond (to B)"}}}, "structure": {"cell": {"a": 11.662, "b": 4.4, "c": 7.624, "beta": 131.36}, "sites": [["Sr", "4i", 0.435, 0, 0.1788], ["Ir", "4i", 0.2001, 0, 0.3082], ["Ga", "4i", 0.1753, 0, 0.6114], ["B", "2a", 0, 0, 0]], "relaxed_in": "r²SCAN", "starting_structure": "a calculated one from the Alexandria database"}, "ground_state": {"method": "r²SCAN", "program": "dft", "energy_above_hull_meV_per_atom": 0, "magnetic_order": "none"}, "notes_on_the_results": {"notes": ["The parameters are for atoms at rest. Velocities are for the γ ray of 73 keV. The splitting has the sign of eQVzz, for the ground level's tabulated quadrupole moment Q of +751 mb (Stone, IAEA, INDC(NDS)-0833, 2021).", "By Löwdin's projections in the DFT code, Ir's d orbitals hold 8.00 electrons, and dxy + dx²−y² − (dxz + dyz)/2 − dz² is +0.06, with z along the axis of Vzz. These counts move charge from anions to cations, so they compare only between sites with like neighbours, and to about 0.03 electron. A positive imbalance makes Vzz more positive, but uneven p orbitals, which aren't counted, often outweigh it.", "The isomer shift is against Ir metal, from the density at the nucleus by a straight line that is fitted to the measured shifts of 7 sites. So few sites make the known error itself unsure, and five of them are complex ions, which we calculated in salts of our own choice."]}, "run_times": {"this_property": ["r²SCAN single point with electric field gradients (7 atoms, 2,688 k-points): 2.6 min on 4 vCPUs (Intel Xeon).", "r²SCAN single point with electric field gradients on a coarser k-mesh as a check (7 atoms, 1,440 k-points): 71 s on 4 vCPUs (Intel Xeon).", "r²SCAN single point (7 atoms, 672 k-points): 11 s on 16 vCPUs (AMD EPYC).", "Together these used 18 vCPU-minutes."]}}